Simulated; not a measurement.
{"formula": "PbGa2NpCl8", "space_group": "P2/m", "property": "Bader charges", "method": {"name": "r²SCAN+rVV10, with Bader's analysis of the density", "program": "our DFT code", "known_error": "In our tests on over 100 crystals, our DFT code's and VASP's mean charges of an element differed by 0.01 e in the median, and by about 0.3 e at most, in perchlorates, where our DFT code's match a calculation with all the electrons."}, "notes": ["Sites are numbered by element in the order of the structure's list, and are given only where an element's atoms differ by 0.05 e or more.", "A Bader charge is not an oxidation state: in a salt it's usually smaller, and in an alloy it also counts how the atoms share the space.", "Our own script averages the atoms' charges, and gives any maximum of the density on a bond between two like atoms of a non-metal or metalloid to those atoms.", "The values leave out spin–orbit coupling.", "The remaining notes are on the crystal's structure and ground state.", "A partly filled 5f shell has several states in r²SCAN, and a calculation can end in one that is up to 0.1 eV per atom above the lowest, with another gap and another ranking of the magnetic orders.", "The ground state's moments on neptunium are the spins alone, without the orbital moments that spin–orbit coupling brings. The real moments on neptunium, and their order, may be quite different, or they may vanish.", "r²SCAN puts the filled 5f levels of neptunium too high and the empty ones too low, so the real gap may be much wider than r²SCAN's, as it was by 1.5 to 2 eV in our tests of three dioxides.", "With spin–orbit coupling a gap in r²SCAN+rVV10 is usually too narrow, so it needn't be nearer the real one than the gap without.", "r²SCAN+rVV10 can choose the wrong magnetic order, or give one to a crystal that really has none."], "caution": "The crystal's structure or ground state is in some doubt; see the notes after the results.", "structure": {"cell": {"a": 6.805, "b": 8.487, "c": 6.37, "beta": 93.83}, "sites": [["Pb", "1a", 0, 0, 0], ["Ga", "2l", 0.5, 0.2371, 0.5], ["Np", "1b", 0, 0.5, 0], ["Cl", "2m", 0.2495, 0, 0.378], ["Cl", "2n", 0.2044, 0.5, 0.3504], ["Cl", "4o", 0.2304, 0.2712, 0.8736]], "relaxed_in": "r²SCAN+rVV10", "starting_structure": "a calculated one from the Alexandria database"}, "values": {"mean_charges_e": {"Pb": 1.36, "Ga": 0.78, "Np": 2.3, "Cl": -0.65}, "charges_of_unlike_sites_e": {"Cl1": -0.69, "Cl2": -0.62, "Cl3": -0.65}, "mean_basin_volumes_Å3": {"Pb": 24.9, "Ga": 24.1, "Np": 18.5, "Cl": 33.1}}, "ground_state": {"method": "r²SCAN+rVV10", "program": "our DFT code", "energy_above_hull_meV_per_atom": 188, "magnetic_order": "antiferromagnetic", "kind_of_order_is_decided_in_this_method": false}, "notes_on_the_results": {"notes": ["The basins leave out 3% of the cell, where the density is under 0.001 electrons per bohr³.", "The remaining notes are on the crystal's structure and ground state.", "The crystal's relaxation moved far from the starting structure.", "The magnetic order is undecided, since the lowest states are too close to rank with confidence.", "The gap depends on the order: in r²SCAN+rVV10 and on the same k-points, another state, with a net moment of 3.0 μB per formula unit, has a gap that is 0.09 eV narrower."]}, "run_times": {"this_property": ["Our DFT code, r²SCAN+rVV10 single point with Bader charges (24 atoms, 60 k-points, spin-polarised): 3.5 min on 16 vCPUs (Intel Xeon)."]}}